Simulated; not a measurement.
{"formula": "Rb2MgZnP2", "space_group": "Ibam", "property": "effective masses", "method": {"name": "r²SCAN+rVV10 without spin–orbit coupling or phonons, as the bare bands' conductivity masses, averaged over each edge's carriers at 300 K", "program": "The DFT code and BoltzTraP2 26.3.1", "known_error": "In our tests against HSE06 with spin–orbit coupling, r²SCAN's mean masses were 8% off for the electrons of 12 semiconductors and 13% off for the holes of nine, which were mostly too light."}, "notes": ["A carrier's mass is the harmonic mean over directions.", "The distance to the next band is the least at one k-point, among the states within 0.1 eV of the edge.", "Coordinates of k are in the reciprocal axes of the conventional cell.", "The remaining notes are on the crystal's structure and ground state.", "The gap in r²SCAN+rVV10 is typically 20 to 30% too narrow, by our tests."], "values": {"electron_mass_mₑ": 0.36, "electron_masses_by_direction_mₑ": {"along a": 0.25, "along c": 0.27, "along b": 1.2}, "electron_density_of_states_mass_mₑ": 0.43, "effective_density_of_conduction_states_at_300_K_per_cm3": 7.2e+18, "conduction_bottom_at": "Γ", "distance_to_the_next_conduction_band_eV": 0.41, "hole_mass_mₑ": 0.73, "hole_masses_by_direction_mₑ": {"along c": 0.47, "along a": 0.54, "along b": 6.8}, "hole_density_of_states_mass_mₑ": 2.0, "effective_density_of_valence_states_at_300_K_per_cm3": 7e+19, "valence_top_at": "zone-boundary point k = (0, 1, 0)", "distance_to_the_next_valence_band_eV": 0.0}, "structure": {"cell": {"a": 6.13, "b": 15.796, "c": 6.173}, "sites": [["Rb", "8j", 0.2449, 0.322, 0], ["Mg", "4a", 0, 0, 0.25], ["Zn", "4b", 0.5, 0, 0.25], ["P", "8j", 0.2393, 0.5865, 0]], "relaxed_in": "r²SCAN+rVV10", "starting_structure": "a calculated one from the Alexandria database"}, "ground_state": {"method": "r²SCAN+rVV10", "program": "dft", "energy_above_hull_meV_per_atom": 25, "magnetic_order": "none"}, "run_times": {"this_property": ["r²SCAN+rVV10 single point with band energies, 6 runs (12 atoms, 32 k-points): from 4 s (bands at 40 k-points) to 19 s (bands at 320 k-points) on 16 vCPUs, summing to 65 s.", "BoltzTraP2, band interpolation and Boltzmann transport (12 atoms, 4 bands, 683 irreducible k-points): 14 s on 4 vCPUs (AMD EPYC).", "Together these used 18 vCPU-minutes."]}}